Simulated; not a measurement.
{"formula": "Ni2Mo3O8", "space_group": "P6_3mc", "property": "relaxed structure and ground state", "method": {"name": "RPBE", "program": "dft", "in_general": "The crystal is relaxed with density functional theory in a plane-wave PAW code, using RPBE, a GGA functional, with spin. DFT starts from a learned potential's guess (PET-MAD or PET-OMat) where that lies near the starting structure, and from the starting structure too where the guess goes far. A few collinear magnetic orders are tried wherever a moment survives, and the relaxation keeps the starting symmetry unless such an order lowers it. All this is at 0 K, for perfectly ordered crystals, without zero-point energy, spin–orbit coupling, a Hubbard U or long-range dispersion forces."}, "values": {"volume_Å3_per_atom": 11.39, "density_g_per_cm3": 5.98, "formation_energy_eV_per_atom": -1.387, "band_gap_eV": 0.47, "least_direct_gap_eV": 0.55, "magnetic_order": "antiferromagnetic", "net_spin_moment_μB_per_formula_unit": 0.0, "largest_atomic_spin_moment_μB": 1.51}, "structure": {"cell": {"a": 5.812, "c": 10.121}, "sites": [["Ni", "2b", "1/3", "2/3", 0], ["Ni", "2b", "1/3", "2/3", 0.4383], ["Mo", "6c", 0.1456, 0.8544, 0.7011], ["O", "2a", 0, 0, 0.062], ["O", "2b", "1/3", "2/3", 0.8033], ["O", "6c", 0.1688, 0.8312, 0.3153], ["O", "6c", 0.4889, 0.5111, 0.584]], "relaxed_in": "RPBE", "starting_structure": "a calculated one from the Materials Cloud three-dimensional crystals database, as copied in the data set Massive Atomic Diversity", "before_relaxation": {"space_group": "P6_3mc", "cell": {"a": 5.716, "c": 9.748}, "sites": [["Ni", "2b", "1/3", "2/3", 0], ["Ni", "2b", "1/3", "2/3", 0.4347], ["Mo", "6c", 0.1466, 0.8534, 0.6994], ["O", "2a", 0, 0, 0.0565], ["O", "2b", "1/3", "2/3", 0.8033], ["O", "6c", 0.1706, 0.8294, 0.3167], ["O", "6c", 0.4892, 0.5108, 0.58]]}}, "notes_on_the_results": {"notes": ["Relaxed Ni₂Mo₃O₈: space group P6_3mc, 26 atoms in the primitive cell, 11.39 Å³ per atom, 5.98 g/cm³", "Neighbours: Ni1 has 4 O (3 at 1.98 and 1 at 1.99 Å) [NiO₄ tetrahedron, angles 103 to 115°]. Ni2 has 6 O (3 at 2.07 and 3 at 2.15 Å) [NiO₆ octahedron, angles 78 to 97°]. Mo has 6 O at 1.97 to 2.15 Å and 2 Mo at 2.54 Å [MoO₆ octahedron, angles 79 to 100°]. O1 has 3 Mo at 2.03 Å. O2 has 1 Ni at 1.99 Å and 3 Mo at 2.15 Å. O3 has 2 Mo at 1.97 Å and 1 Ni at 2.07 Å. O4 has 2 Ni at 1.98 and 2.15 Å and 2 Mo at 2.11 Å. The shortest Ni–Mo distance is 3.26 Å and Ni–Ni 3.41 Å.", "DFT ends in this structure from the starting structure. From a learned potential's guess it ends with 20 of the 26 atoms over 0.15 Å from their places here, by up to 0.47 Å for O, in a cell that is strained by up to 3%. That is 1024 meV higher for all 26 atoms together.", "Formation energy: −1.387 eV per atom, from ferromagnetic fcc Ni (space group Fm-3m), bcc Mo (space group Im-3m) and O₂ molecules.", "Magnetism: antiferromagnetic, with no net moment. Spins are opposed in 1/3 of the Ni1–Ni2 pairs at 3.41 Å and in none at 4.44 Å. The spins form (100) layers 1.7 to 3.4 Å apart, two up and two down. The moments within atomic spheres, whose radii are about 0.4 of each atom's shortest bond and so grow with it, are Ni1 ±1.48; Ni2 ±1.51; O2 ±0.04; O3 ±0.05; O4 ±0.13 and 0.00 μB.", "This is the lowest state found from 14 collinear starts. On the structure relaxed from parallel spins, rougher runs with fewer k-points give the states these energies in meV per Ni, by the share of Ni1–Ni2 pairs that are opposed: parallel, 0; this order (1/3 at 3.41 Å and none at 4.44 Å), +1.3; 1/3 at 3.41 Å and all at 4.44 Å, +2.5; none at 3.41 Å and half at 4.44 Å, +3.4; all at 3.41 Å and none at 4.44 Å, +8.6. With each relaxed and with the full k-points, this state lies 1.4 meV per Ni below parallel spins. The list leaves out further states, from +3.5 up.", "This order shifts atoms by up to 0.08 Å, which is averaged out in the structure above. Before that averaging, Ni2 has 6 O at 2.03 to 2.17 Å.", "Band gap (RPBE): 0.47 eV, indirect. The least direct gap is 0.55 eV. That is in the zone of the magnetic cell, which is twice as large as the crystal's primitive cell and folds its bands."]}, "run_times": {"this_calculation": ["The learned potential PET-OMat, first guess at the structure, which DFT may not use (26 atoms): 15 s on 4 vCPUs (AMD EPYC).", "RPBE single point, 4 runs (26 atoms, spin-polarised): from 34 s (75 k-points, light settings) to 37 s (48 k-points) on 4 vCPUs (AMD EPYC), summing to 2.4 min.", "RPBE relaxation, 12 runs (spin-polarised): from 14 s (26 atoms, 48 k-points, 7 steps) to 2.1 min (52 atoms, 45 k-points, 9 steps) on 16 vCPUs, summing to 13 min.", "RPBE single point, 25 runs (26 atoms): from 10 s (75 k-points, light settings) to 53 s (192 k-points, spin-polarised) on 4 vCPUs (AMD EPYC), summing to 10 min.", "RPBE single point, 20 runs (spin-polarised): from 27 s (52 atoms, 54 k-points, light settings) to 1.9 min (52 atoms, 96 k-points) on 16 vCPUs, summing to 21 min.", "RPBE single point with band energies, 2 runs (52 atoms, 96 k-points, spin-polarised): 87 s (bands at 24 k-points) and 1.8 min (bands at 49 k-points) on 16 vCPUs (AMD EPYC).", "Together these used 11 vCPU-hours."]}}